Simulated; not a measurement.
{"formula": "CsSr2Nb3O10", "space_group": "P4/mmm", "property": "lattice thermal conductivity", "of": {"temperature_K": 300}, "method": {"name": "harmonic phonons by finite displacements in r²SCAN", "program": "Our DFT code for the forces and phonopy 4.13 for the interpolation, with our own scripts for the force constants and sums", "known_error": "In our tests of r²SCAN, 11 of 136 crystals with a measured structure had an imaginary mode, and in 7 crystals whose lowest mode was at 20i to 73i cm⁻¹, VASP's lay within 9 cm⁻¹ of it."}, "notes": ["The remaining notes are on the crystal's structure and ground state.", "The gap in r²SCAN is typically 20 to 30% too narrow, by our tests."], "caution": "Some of these results are doubtful; see the notes after them.", "values": {"conductivity_W_per_m_K": null}, "structure": {"cell": {"a": 3.944, "c": 15.415}, "sites": [["Cs", "1a", 0, 0, 0], ["Sr", "2g", 0, 0, 0.3562], ["Nb", "1d", 0.5, 0.5, 0.5], ["Nb", "2h", 0.5, 0.5, 0.2178], ["O", "2e", 0, 0.5, 0.5], ["O", "2h", 0.5, 0.5, 0.1036], ["O", "2h", 0.5, 0.5, 0.3736], ["O", "4i", 0, 0.5, 0.2443]], "relaxed_in": "r²SCAN", "starting_structure": "a calculated one from the Materials Project"}, "ground_state": {"method": "r²SCAN", "program": "our DFT code", "energy_above_hull_meV_per_atom": 0, "magnetic_order": "none"}, "notes_on_the_results": {"notes": ["No conductivity was calculated, since the Boltzmann equation needs every phonon to be real.", "There are imaginary modes at 6 of the 8 wavevectors that were calculated. The lowest calculated mode is 172i cm⁻¹ at A. It has 100% of its kinetic energy on O, and moves the atoms mostly perpendicular to c. O moves furthest. So the crystal would distort at 0 K, unless zero-point motion prevents it. Heat can make such a structure stable, which harmonic phonons can't show."]}, "run_times": {"this_property": ["Our DFT code, r²SCAN single point (16 atoms, 128 k-points): 18 s on 4 vCPUs (AMD EPYC).", "Our DFT code, r²SCAN single point, 66 runs: from 9 s (16 atoms, 128 k-points) to 74 s (64 atoms, 32 k-points) on 16 vCPUs (AMD EPYC), summing to 31 min.", "Our DFT code, r²SCAN DFPT permittivity and Born charges with their ground state (16 atoms, 64 k-points, further k-points of its own for the field's response): 19 s on 16 vCPUs (AMD EPYC).", "phonopy, phonon spectrum and thermal properties from given force constants (16 atoms): 3 s on 4 vCPUs (AMD EPYC).", "phonopy, phonon density of states from given force constants (16 atoms): 2 s on 4 vCPUs (AMD EPYC).", "Together these used 8.3 vCPU-hours."]}}